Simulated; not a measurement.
{"formula": "Ca2CuSn3", "space_group": "Pmm2", "property": "electric field gradients and quadrupole couplings", "method": {"name": "r²SCAN", "program": "dft", "known_error": "In our tests on 74 crystals, 83 quadrupole couplings of various elements lay typically 10% from the measured ones, and within 25% four times in five, though small ones can be far off."}, "notes": ["The gradients are for atoms at rest. Vzz is the tensor's principal value of largest size. A coupling is the size of eQVzz/h, for the isotope's tabulated quadrupole moment Q (Stone, IAEA, INDC(NDS)-0833, 2021). A site's number counts its element's sites in the structure's order.", "Spin–orbit coupling is left out, which can move the gradients at and beside Sn. In our tests it moved some heavy elements' by next to nothing, and Bi's in Bi₂Se₃ by over half."], "caution": "Some of these results are doubtful; see the notes after them.", "structure": {"cell": {"a": 4.518, "b": 4.553, "c": 7.895}, "sites": [["Ca", "1a", 0, 0, 0], ["Ca", "1b", 0, 0.5, 0.4799], ["Cu", "1c", 0.5, 0, 0.2998], ["Sn", "1c", 0.5, 0, 0.6153], ["Sn", "1d", 0.5, 0.5, 0.1769], ["Sn", "1d", 0.5, 0.5, 0.8232]], "relaxed_in": "r²SCAN", "starting_structure": "a calculated one from the Alexandria database"}, "values": {"sites": {"Ca1": {"Vzz_1e21_V_per_m2": -0.19, "asymmetry": 0.95, "isotope": "43Ca", "quadrupole_coupling_size_MHz": 0.189, "highest_NQR_line_MHz": 0.036}, "Ca2": {"Vzz_1e21_V_per_m2": -0.11, "asymmetry": 0.89, "isotope": "43Ca", "quadrupole_coupling_size_MHz": 0.112, "highest_NQR_line_MHz": 0.022}, "Cu": {"Vzz_1e21_V_per_m2": -3.26, "asymmetry": 0.97, "Vzz_axis": "along b", "isotope": "63Cu", "quadrupole_coupling_size_MHz": 17.3, "highest_NQR_line_MHz": 9.91}, "Sn1": {"Vzz_1e21_V_per_m2": 12.4, "asymmetry": 0.74}, "Sn2": {"Vzz_1e21_V_per_m2": 20.0, "asymmetry": 0.79}, "Sn3": {"Vzz_1e21_V_per_m2": -8.82, "asymmetry": 0.62}}}, "ground_state": {"method": "r²SCAN", "program": "dft", "energy_above_hull_meV_per_atom": 81, "magnetic_order": "none"}, "notes_on_the_results": {"notes": ["By Löwdin's projections, Cu's d orbitals hold 9.77 electrons, and dxy + dx²−y² − (dxz + dyz)/2 − dz² is +0.04, with z along the axis of Vzz. These counts move charge from anions to cations, so they compare only between sites with like neighbours, and to about 0.03 electron. A positive imbalance makes Vzz more positive, but uneven p orbitals, which aren't counted, often outweigh it.", "At Ca1, Ca2, Sn1, Sn2 and Sn3, a coarser mesh of k-points may change the gradient by up to a quarter, or by 0.04 × 10²¹ V/m² where it is small.", "Where the asymmetry is near 1, Vzz's sign and axis say little."]}, "run_times": {"this_property": ["r²SCAN single point with electric field gradients (6 atoms, 2,366 k-points): 29 s on 16 vCPUs (Intel Xeon).", "r²SCAN single point with electric field gradients (6 atoms, 1,176 k-points): 89 s on 4 vCPUs (Intel Xeon).", "r²SCAN single point (6 atoms, 540 k-points): 29 s on 4 vCPUs (Intel Xeon).", "Together these used 16 vCPU-minutes."]}}